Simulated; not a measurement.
{"fragment": "HI", "formula": "HI", "covered_by": "Me-amd*, 4 in the cell, or 2.5 a nm²", "abbreviations": {"Me-amd": "N,N'-dimethylacetamidinate, C4H9N2"}, "face": "Rh(111)", "about": "Part of a network of reactions for the thermal atomic layer deposition of Rh on itself. The slab was cut from the crystal at rev-vdW-DF2's lattice (a = 3.811 Å), and is 6.6 Å thick, with its lowest 50% of atoms held. In rev-vdW-DF2's tests of this slab with Cl, CO and an adatom, a finer k-mesh than the energies' moved an energy of adsorption by up to 0.01 eV (0.6%), a wider cell (where the site was the same) by 0.04 eV (2.1%), and more held layers by 0.06 eV (3.0%), where the percentages are of those energies' mean size. The clean slab has no moment in rev-vdW-DF2, but r²SCAN+rVV10 has a magnetic state that is 3 meV an atom lower, which isn't used.", "method": "Plane-wave PAW DFT in our DFT code. rev-vdW-DF2 made the structures and vibrations, from starts that learned potentials proposed, and r²SCAN+rVV10, optB88-vdW and RPBE are single points on those structures. optB88-vdW is close kin to rev-vdW-DF2, so their agreement shows little. RPBE has no dispersion, so it binds large fragments too weakly, to the slab and to each other. A star marks what is adsorbed. Energies are electronic, with no zero-point energy unless they say so. PET-MAD ran with D3 dispersion. The slab is Rh100, with its lowest 50 atoms held, in a cell of 1.57 nm² by 25 Å, with a dipole correction. Its k-mesh is 2×2 shifted for structures and 3×3 for energies, which are extrapolated from a Gaussian smearing of 0.2 eV. Each energy had a search for lower electronic states. rev-vdW-DF2's also tested for a magnet, and the other methods have spin only where it found one. In a bond or a structure the slab's atoms are marked (s) and the layer's (l), and z is from the slab's highest atom under the layer alone. Atoms count as bonded within 1.22 times the sum of their covalent radii plus 0.1 Å, and hollows of different stacking aren't told apart. Wavenumbers are with the slab held still, so by the reduced mass the stretch of a bond to one of its atoms is too low, by up to about half where that atom is much the lighter. The layer is held still too, so the stretch of a heavy atom's bond to one of its light atoms can be several times too low. The layer's copies are spectators, and whatever the equation names is added to them. Every structure has that same count, which stay whole on the slab but are arranged anew, and its energy is taken against the layer alone, as its own search arranged it, which needn't be the lowest way. What is added can squeeze the spectators into the rest of a small cell, which can cost more than on a wide face at this coverage. Only a metal atom that is added, bare or in a complex, may bond to spectators, and not if one of its ligands is their like. Any other bond to one counts as another species, and so as another step. Whether such a layer would form, or last at a process's temperature, isn't tested here.", "the_layer_alone_in_rev-vdW-DF2": {"copies_by_their_bonds": {"N to 1 Rh (×2)": 4}}, "known_errors": ["Against 9 binding energies of H, O and small molecules on Ru, Rh and Ir, derived from measurements, the mean absolute error was 0.33 eV (29% of the mean size) in rev-vdW-DF2, 0.49 (43%) in r²SCAN+rVV10, 0.33 (29%) in optB88-vdW and 0.29 (25%) in RPBE. In rev-vdW-DF2, all of them were too strong. RPBE's error is mostly that of NH₃ and two alkanes, which it binds too weakly or not at all. In rev-vdW-DF2, 7 differences between them of over 0.2 eV (0.61 on average) were 25% off, and 100% had the right sign. So rev-vdW-DF2 missed our pass mark (0.2 eV and 25%, with differences under 50% off and 85% right in sign). Trends between faces are barely tested. No measured case had a halogen, a precursor or a large ligand, or was on Mo or a compound.", "That check is of clean faces. Among spectators only two values were checked, water's binding among O on Ru and CO's barrier to burning among O on Rh (with 0.44 of a layer, against the measured 0.5), and the mean absolute error was 0.18 eV (20% of the mean size) in rev-vdW-DF2, 0.33 (37%) in r²SCAN+rVV10, 0.18 (21%) in optB88-vdW and 0.27 (30%) in RPBE. These are too few for a pass.", "A lower arrangement may exist. A fragment that is no step's reactant has seldom had such a start.", "Of 161 random states and tops on covered faces, a search twice as long from another seed found one lower by over 0.1 eV for 29 (18%), by 1.12 eV at most, and only a higher one for 25. It found one for 1 of the 2 that had none.", "In 14 random cases with no spin in the narrower cells, VASP's r²SCAN+rVV10 gave the saddles' heights over their two ends within 0.008 eV of this program's on average (1.0% of their mean size), and 0.04 eV at worst."], "search": "The learned potential PET-MAD relaxed 73 starts, and then 32 changes to the lowest. Some were set aside, as it broke up (32 starts); it bonded to a spectator (2 starts). Another learned potential relaxed the lowest again. DFT relaxed 4 of the proposed structures.", "reaction": "HI(g) → HI*", "its_energy_eV": {"covered": {"rev-vdW-DF2": -0.76, "r²SCAN+rVV10": -0.91, "optB88-vdW": -0.77, "RPBE": 0.26, "range": "1.17 eV, 173% of their mean size (0.15 eV without RPBE)", "signs": "differ, but only by RPBE's"}, "clean": {"rev-vdW-DF2": -0.76, "r²SCAN+rVV10": -0.9, "optB88-vdW": -0.77, "RPBE": -0.15}}, "rise_from_the_clean_face_eV": {"rev-vdW-DF2": 0.0, "r²SCAN+rVV10": -0.02, "optB88-vdW": 0.0, "RPBE": 0.41, "range": "0.43 eV, 400% of their mean size (0.02 eV without RPBE)", "signs": "too near zero to tell"}, "in_rev-vdW-DF2": {"bonded": "I to 3 Rh", "bonded_on_the_clean_face": "I to 1 Rh", "bonds_to_the_slab_Å": {"I1–Rh(s)": [2.69, 2.78, 2.99]}, "own_bonds_Å": {"I1–H2": 1.75}, "bader_charge_e": 0.04, "bader_charges_e": {"I1": 0.19, "H2": -0.14}, "work_function_eV": {"the_layer_alone": 3.09, "with_it": 3.09}, "wavenumbers_cm-1": "44 51 87 256 310 1421", "to_the_nearest_spectators_Å": ["I1–H(l) 3.38", "I1–C(l) 3.84", "I1–C(l) 3.90"], "structure_Å": "I1 0.00 0.00 2.22; H2 -1.25 -0.85 3.11; Rh(s) 1.58 1.00 -0.12; Rh(s) 0.21 -1.35 -0.10; Rh(s) -1.14 1.00 -0.10; H(l) 1.05 3.21 2.18; C(l) -3.16 2.13 2.69; C(l) 0.21 -3.87 2.67"}, "notes": ["Some of the clean face's values are from a cell of another width."], "doubts": ["Some of these results are doubtful; see the notes after them."], "notes_on_the_results": {"doubts": ["In rev-vdW-DF2 1 of 2 starts of HI* on the clean face didn't stay as they were. The lowest of those became H* + I*, 1.99 eV below the given state, which may be short-lived."]}, "run_times": ["a search for a fragment's layers with the learned potential PET-MAD (220 atoms): 6,507 s on 16 vCPUs (AMD EPYC).", "anneals by molecular dynamics, and relaxations with a learned potential, and not DFT (160 atoms): 91 s on one shared H100.", "relaxations with a learned potential, and not DFT, 2 runs (160 to 162 atoms): 2 to 3 s each on one shared H100.", "rev-vdW-DF2 relaxation of a slab in our DFT code, 8 runs (160 to 162 atoms): 304 to 766 s each on 16 vCPUs (AMD EPYC, Intel Xeon).", "rev-vdW-DF2 single point on a slab in our DFT code, with a search for lower electronic states, 3 runs (160 to 162 atoms): 145 to 1,406 s each on 16 vCPUs (AMD EPYC, Intel Xeon).", "a search for a fragment's poses with the learned potential PET-MAD (102 atoms): 265 s on 16 vCPUs (Intel Xeon).", "a search for a fragment's poses among spectators with the learned potential PET-MAD (162 atoms): 877 s on 16 vCPUs (Intel Xeon).", "r²SCAN+rVV10 single point on a slab in our DFT code, with a search for lower electronic states, 2 runs (160 to 162 atoms): 368 to 426 s each on 16 vCPUs (AMD EPYC).", "optB88-vdW single point on a slab in our DFT code, with a search for lower electronic states, 2 runs (160 to 162 atoms): 123 to 164 s each on 16 vCPUs (AMD EPYC).", "RPBE single point on a slab in our DFT code, with a search for lower electronic states, 2 runs (160 to 162 atoms): 110 to 175 s each on 16 vCPUs (AMD EPYC).", "rev-vdW-DF2 force constants of an adsorbate by finite differences in our DFT code (162 atoms): 473 s on 16 vCPUs (AMD EPYC)."]}